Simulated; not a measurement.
{"formula": "Sr4PdCu3", "space_group": "Pmm2", "property": "optical response and colour of a metal", "method": {"name": "r²SCAN", "program": "dft", "known_error": "In our tests on 21 metals, its reflectance near 633 nm missed the measured one by 4 percentage points in the median, but by 19 to 28 in copper, TiN and AuAl₂, and in an earlier test by 38 in VN."}, "notes": ["The spectrum is that of independent particles, without local fields or spin–orbit coupling. The free electrons' damping isn't calculated, but taken as 0.1 eV. The transitions between bands are smeared by 0.1 eV, and their lifetimes, which would smooth peaks and dips, are left out.", "A reflectance is a flat surface's at normal incidence, and the colour is that of its mirror reflection in daylight. They and ε are means over polarisations. The film is free-standing and has that mean ε, and the sunlight is AM1.5G. The sphere is far smaller than the wavelength, and a value for a range is a mean over photon energy. The dip is the lowest clear local minimum from 390 to 750 nm, and its place is only rough.", "r²SCAN puts the filled d bands of Cu too high, so any transitions from them begin too low, in a true metal by some tenths of an eV.", "The lowest plasmon is taken as the first energy at which ε₁ rises through zero with an ε₂ under 2, or under 5 if that zero is sharp. The strongest peak of energy loss can lie far higher."], "values": {"unscreened_plasma_energy_of_free_electrons_eV": 3.62, "least_unscreened_plasma_energy_over_polarisations_eV": 2.52, "polarisation_of_plasmon_and_onset": "along b", "lowest_plasmon_eV": 6.43, "interband_onset_eV": null, "reflectance_percent": {"450 nm": 43, "550 nm": 56, "633 nm": 60, "650 nm": 60}, "permittivity_at_633_nm": {"ε1": -7.1, "ε2": 12}, "dip_in_reflectance": {"wavelength_nm": 400, "reflectance_percent": 40}, "interband_ε2": {"0.5 eV": 37, "0.75 eV": 24, "1 eV": 19, "1.25 eV": 17, "1.5 eV": 15, "2 eV": 11, "3 eV": 5.8, "5 eV": 2.4}, "plasmonic_quality_−ε1/ε2_at_633_nm": 0.59, "colour_CIELAB": {"L*": 80, "a*": 0, "b*": 12, "C*": 12}, "sunlight_absorbed_by_an_opaque_piece_percent": 42, "daylight_through_a_10_nm_film_percent": 44, "width_of_hyperbolic_range_eV": 0.0, "absorption_of_a_small_sphere_in_water_um2_per_um3": {"400 to 700 nm": 33, "700 to 1350 nm": 8.3}, "mean_interband_ε2_from_800_to_2500_nm": 21}, "structure": {"cell": {"a": 4.395, "b": 4.408, "c": 11.588}, "sites": [["Sr", "1a", 0, 0, 0], ["Sr", "1b", 0, 0.5, 0.2828], ["Sr", "1c", 0.5, 0, 0.5093], ["Sr", "1d", 0.5, 0.5, 0.782], ["Pd", "1a", 0, 0, 0.7049], ["Cu", "1b", 0, 0.5, 0.5847], ["Cu", "1c", 0.5, 0, 0.1916], ["Cu", "1d", 0.5, 0.5, 0.0922]], "relaxed_in": "r²SCAN", "starting_structure": "a calculated one from the Alexandria database"}, "ground_state": {"method": "r²SCAN", "program": "dft", "energy_above_hull_meV_per_atom": 26, "magnetic_order": "none"}, "notes_on_the_results": {"notes": ["The free electrons' plasma energy is 3.62 eV (3.6 along a, 4.5 along b and 2.5 along c). The plasmon is given for light polarised along b, where the crystal conducts best. With the transitions between bands, the lowest plasmon lies at 6.43 eV, where that polarisation's ε₁ rises through zero and ε₂, with the free electrons' part, is 1.1. By axis, the lowest plasmons are: 6.66 eV (a zero at 1.51 eV is too damped) along a, 6.43 eV along b and 6.81 eV along c.", "For light polarised along b, the ε₂ of the transitions between bands is already over 1 at 0.3 eV, the lowest energy that is looked at, so no onset is given. A clear window, in which it stays under 1 just above the plasmon, is looked for only where the plasmon lies under 5 eV.", "At 633 nm, by axis, ε is −4.1 + 9.5i along a, −11 + 12i along b and −6.3 + 14i along c. Depending on the polarisation, it reflects 52% along a, 68% along b and 59% along c, a contrast of 16 points.", "Between 0.5 and 5 eV, a small sphere of it in water absorbs with its most prominent peak at 4.92 eV, where its cross-section for each volume is 133 μm² per μm³ and ε is −2.4 + 2.7i for the polarisation that absorbs most. The sphere's plasmon needs ε₁ near −3.5 and a small ε₂.", "From 2.75 eV to 3.38 eV, ε₁ is negative for one polarisation and positive for another, and that is the widest of several such stretches. But to count as hyperbolic it has to be larger in size than ε₂ in both, and no such range is 0.05 eV wide. Within that stretch it comes nearest at 3.12 eV, where ε is 1.2 + 6.0i along a, −3.5 + 4.7i along b and −0.44 + 7.6i along c."]}, "run_times": {"this_property": ["r²SCAN single point with independent-particle optics (8 atoms, 288 k-points, 144-point k-mesh for the optics, 146 bands, k·p interpolation between the k-points): 2.7 min on 4 vCPUs (AMD EPYC)."]}}